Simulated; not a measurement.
{"material": "amorphous Hf₅₈Si₂₇Al₁₅ oxide", "nominal_atomic_percent": {"Al": 5.13, "Hf": 19.83, "O": 65.81, "Si": 9.23}, "how_its_cells_were_made": "The learned potential PET-MAD-S 1.6 cooled 6 melts of about 100 atoms (starting temperature 4300 to 4500 K) at 96 to 98 K/ps, with its pressure corrected to DFT's, to 45% of their starting temperature, and then to 300 K in a few ps. VASP, in r²SCAN+rVV10 without spin, then relaxed each glass's atoms and volume at 0 K. Springs kept the hot anions from pairing. So fast a quench leaves more disorder than a real glass has, and the composition may really crystallise or unmix.", "cell": "Number 6 of 6. One cell's values scatter about the glass's.", "atoms_in_the_cell": {"Al": 4, "Hf": 20, "O": 66, "Si": 10}, "structure": {"method": "A learned potential's quench, last relaxed in r²SCAN+rVV10 by our DFT code.", "cubic_cell_side_angstrom": 10.84, "positions_angstrom": {"Al": [[7.91, 8.18, 2.18], [4.7, 1.64, 1.87], [5.29, 7.13, 3.87], [7.14, 8.82, 5.55]], "Hf": [[4.17, 6.38, 0.36], [0.83, 2.49, 7.16], [2.79, 1.93, 4.64], [7.51, 2.02, 9.57], [8.6, 9.38, 10.03], [6.42, 3.53, 4.31], [3.82, 1.0, 9.47], [0.64, 4.64, 4.43], [10.25, 10.15, 2.47], [5.0, 6.57, 6.98], [5.18, 1.91, 6.81], [10.54, 6.97, 8.96], [0.36, 6.5, 1.64], [8.25, 4.44, 6.78], [2.66, 8.77, 1.99], [8.69, 5.8, 3.66], [9.51, 1.79, 4.96], [0.38, 10.16, 7.92], [5.6, 9.92, 0.43], [7.04, 5.88, 9.48]], "O": [[3.92, 8.19, 7.34], [4.75, 2.45, 4.82], [10.75, 6.07, 10.63], [0.79, 2.59, 4.95], [1.83, 3.84, 8.66], [6.86, 7.13, 3.09], [2.7, 3.95, 3.89], [9.54, 10.06, 0.68], [2.38, 10.18, 8.42], [4.99, 1.09, 0.24], [10.54, 6.49, 4.82], [0.61, 1.01, 0.88], [6.52, 3.38, 6.42], [1.89, 6.19, 3.41], [7.18, 8.69, 0.66], [7.53, 4.43, 2.59], [8.61, 9.41, 3.17], [9.2, 10.63, 8.38], [7.12, 10.83, 10.1], [2.85, 10.41, 0.71], [1.54, 6.48, 8.32], [9.58, 6.13, 7.23], [2.97, 4.79, 0.05], [3.63, 0.12, 4.61], [8.52, 7.73, 5.3], [5.39, 3.21, 2.32], [0.62, 8.42, 2.25], [3.69, 5.13, 7.35], [2.91, 2.14, 6.65], [7.27, 9.34, 7.24], [2.71, 2.21, 10.5], [4.27, 5.92, 4.86], [7.82, 4.06, 8.89], [7.02, 2.84, 0.42], [0.64, 1.33, 8.99], [6.83, 5.96, 7.52], [9.48, 4.14, 4.92], [9.29, 1.83, 10.29], [0.52, 3.39, 10.78], [4.58, 9.76, 9.54], [4.2, 8.63, 3.54], [0.44, 0.64, 6.46], [7.28, 5.23, 5.03], [7.09, 1.19, 7.62], [2.3, 7.15, 0.87], [8.45, 7.3, 9.55], [2.99, 1.78, 2.31], [10.49, 4.91, 2.7], [9.67, 2.87, 7.06], [6.19, 10.08, 4.76], [8.73, 0.13, 5.8], [7.67, 2.14, 4.27], [5.85, 7.63, 5.49], [5.2, 10.83, 2.45], [6.09, 5.26, 0.48], [4.51, 8.29, 0.98], [4.53, 0.08, 7.4], [10.71, 8.43, 6.86], [10.66, 8.86, 9.48], [5.0, 2.39, 8.74], [5.15, 6.63, 9.38], [1.61, 10.54, 2.86], [4.36, 5.94, 2.47], [9.2, 6.98, 2.02], [1.22, 4.6, 6.45], [10.11, 1.07, 3.31]], "Si": [[2.02, 0.66, 1.61], [2.04, 3.66, 10.29], [0.02, 1.87, 10.44], [9.87, 7.3, 6.05], [3.3, 5.43, 3.62], [4.84, 10.14, 3.95], [3.87, 9.59, 8.05], [2.14, 5.16, 7.67], [6.54, 3.98, 1.39], [8.03, 10.76, 7.22]]}}, "density": {"method": "The volume that VASP's r²SCAN+rVV10 gave after the learned potential's quench.", "known_error": "It was 4% from the measured density (root mean square) in 45 oxide glasses and dense films.", "g_per_cm3": 6.54}, "thermal_conductivity": {"method": "Calculated by the harmonic theory of Allen and Feldman, in r²SCAN+rVV10 without spin, by our plane-wave PAW DFT code. That relaxed the cell's atoms again at its volume, to 0.003 eV/Å, and found its force constants by perturbation theory, at 500 eV and Γ. They were interpolated to 4×4×4 wavevectors, with the long-ranged forces of the Born charges. A mode's diffusivity sums its couplings to the others by the heat flux, and we gave that sum's delta function a Gaussian's standard deviation of 1.3 meV, which is four spacings of the lower half of the modes. The modes have Bose–Einstein statistics, and the structure is frozen at every temperature. Anharmonicity, the long free paths of sound waves, any electrons' heat and a film's interfaces are left out.", "known_error": "It usually reads low, and it failed its check on films. For about 55 bulk oxide glasses at room temperature, it gave a median 0.8 of the measured value, and 0.65 to 1.1 for eight in ten. About a quarter of those were measured as diffusivities, which we multiplied by our own heat capacities. For 19 oxide and nitride films the median was 0.8 too, but that range was 0.5 to 1.6, and it predicted the changes between one laboratory's films no better than assuming none. In–Zn and In–Ga–Zn oxides read 0.45 to 0.75, and no oxide of Hf or Zr could be checked. Other temperatures are nearly unchecked, and the cold values can be much lower still, as Si₃N₄'s was at 100 K.", "at_300_k_w_per_m_k": 0.718, "along_x_y_and_z_at_300_k_w_per_m_k": [0.777, 0.71, 0.668], "by_temperature_w_per_m_k": {"100 K": 0.353, "150 K": 0.489, "200 K": 0.59, "250 K": 0.664, "300 K": 0.718, "400 K": 0.789, "500 K": 0.831, "600 K": 0.857}}, "dielectric_response": {"method": "Perturbation theory in r²SCAN+rVV10 by our DFT code, on a shifted 2×2×2 mesh, with the ions' part from the harmonic modes at Γ. One soft mode can dominate that part in a cell.", "known_error": "These weren't themselves checked against measurements. In 356 oxide cells both constants were a median 2% above those of a method in VASP, whose static constant erred by about 25% against measured oxides. That one was 1.6 to 1.8 times too high for five of nine films with much La or Zr, and only 0.4 to 0.6 of the four highest measured constants, those of Nb₂O₅, SrTa₂O₆, LaLuO₃ and a bismuth borate.", "electronic_dielectric_constant": 3.48, "static_dielectric_constant": 12.8, "mean_born_charges_e": {"Al": 2.94, "Hf": 4.75, "O": -2.14, "Si": 3.45}}, "run_times": ["r²SCAN+rVV10 relaxation, perturbation theory with a field and Allen–Feldman sums in our DFT code (100 atoms): 674 s on 16 vCPUs (AMD EPYC)."]}